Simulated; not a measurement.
{"material": "amorphous SiO₂/largely crystalline HfO₂ with an oxide layer of 50% La and 50% Li", "family": "dipole layers between amorphous silica and largely crystalline hafnia", "design": {"dopant": "La", "codopant": "Li", "share": 50}, "added_cations_1e14_per_cm2": {"La": 3.63, "Li": 3.63}, "method": "Learned potentials made this structure. NEP89 quenched the two films, and PET-MAD relaxed them, and then, with every mass set to 25 u, melted the middle of the stack at 5000 K, held it at 3200 K for 4.5 ps, cooled it to 1400 K in 9 ps and then to 100 K, and relaxed it. r²SCAN at 500 eV (PAW, Γ point, dipole correction) then relaxed it for up to 12 steps, towards 0.12 eV/Å. Atoms tagged 0 stayed where the potentials put them, and those tagged 2 moved as one body. The undoped stacks' and crystalline oxides' values were calculated beforehand in the DFT code, with the same PAW files. A threshold shift is the vacuum step of a blank, which is the same stack with a layer of HfO₂, less this stack's.", "check_against_measurements": "This method missed its check: for six elements, differences between mean shifts were 0.32 V off, where 0.25 was allowed and predicting no change gives 0.44. That supports a large change's direction, and not its size. The other quantities are unchecked. No measured shift was compared for Li.", "limits": "There is no silicon channel, gate metal or fixed charge, and the layer was put at the interface by hand. The potentials have no explicit long-range electrostatics. PET-MAD's energies favour large dipoles more than r²SCAN's do, so it probably exaggerates differences between layers. The slab's free faces can set its gap. The melt's height is fixed by an assumed volume for each oxide, which the added thickness mostly repeats.", "note": "This is one small glass. Its step scatters from glass to glass by 0.6 to 1.2 V, depending on the layer, so only the mean of many is a prediction. A state's shares are as the DFT code divides it among the atoms, and another division would give other shares.", "zero_of_the_shifts": "The blank only adds HfO₂ to HfO₂, which should shift nothing, yet its vacuum step lies 0.26 ± 0.05 V from that of the stack with no layer, for an unknown cause. So the zero of these shifts is unsure by about that much, and those from the blank were mostly more negative than the measured ones.", "threshold_shift_of_all_cells_V": {"mean": -0.989, "standard_error": 0.079, "cells": 128, "mean_from_the_stack_with_no_layer": -0.724}, "r2SCAN": {"vacuum_step_hafnia_less_silica_eV": -0.883, "slab_gap_eV": 3.448, "highest_filled_state_shares": {"O": 0.93, "Si": 0.05, "Hf": 0.0, "Li": 0.03, "La": 0.0}, "lowest_empty_state_shares": {"O": 0.55, "Si": 0.08, "Hf": 0.09, "Li": 0.06, "La": 0.21}, "threshold_shift_V": -0.539, "largest_force_left_eV_per_angstrom": 0.058, "dopants": {"La": {"effective_coordination_number": 4.29, "oxygen_bond_angstrom": 2.391, "share_of_its_oxygens_on_Si": 0.4, "share_of_its_oxygens_on_Hf": 0.53}, "Li": {"effective_coordination_number": 2.65, "oxygen_bond_angstrom": 1.931, "share_of_its_oxygens_on_Si": 0.73, "share_of_its_oxygens_on_Hf": 0.45}}, "Si_O_Si_bridges": 44, "oxygens_on_one_Si": 8, "O_O_bonds": 0}, "structure_from_the_learned_potentials": {"cell_angstrom": [10.5, 10.5, 28.0], "elements": "O O Si O O O O O O Si Si O Si Si Si O O O Si O O O Si O O O Si Si O O Si O O O Si O Si O O Si O O O O O Si O Si O Si Si O O Si Si Si O O O O O Si O O O O Si Si O O O O Hf Hf O Hf O O Hf O Hf O O Hf Hf O Hf O Hf O O O O O O Hf O O O O O Hf O Hf O O Hf Hf O O Hf O O O O O O O O O Hf O O O O Hf O O Hf Hf Hf O O Hf O Hf Hf O O O O O Hf O O Li O La O Li O La O O La O O Li La Li", "tags": "1000010001111101010001000001111010010001110111011001110010010001001010101112121211112221212222111111221111212121222121221211221211112222222211221111111111111111", "positions_angstrom": [[5.626, 4.224, 10.011], [2.27, 1.735, 8.206], [4.449, 5.534, 6.008], [8.019, 7.15, 5.016], [8.524, 3.012, 6.24], [1.715, 3.875, 9.679], [5.318, 6.712, 5.268], [0.569, 9.319, 8.456], [6.514, 10.289, 7.506], [1.814, 2.246, 9.64], [0.145, 6.559, 12.08], [5.864, 8.661, 9.679], [10.219, 1.533, 14.002], [2.685, 1.404, 14.198], [6.81, 8.898, 8.324], [9.198, 2.732, 13.384], [5.598, 1.404, 5.643], [8.329, 9.051, 8.961], [6.651, 0.181, 5.908], [6.735, 7.722, 7.214], [9.37, 0.597, 7.66], [2.952, 1.795, 10.713], [8.494, 4.187, 7.353], [1.124, 5.967, 8.131], [9.398, 8.479, 6.707], [2.342, 7.92, 6.985], [1.857, 1.486, 6.618], [9.494, 2.782, 9.792], [4.659, 10.306, 11.43], [1.738, 6.797, 12.554], [9.032, 3.997, 12.384], [7.057, 4.287, 8.053], [4.022, 5.49, 12.735], [2.818, 5.676, 5.914], [5.484, 4.293, 8.398], [1.264, 1.934, 13.566], [4.62, 2.615, 6.141], [8.17, 0.663, 5.471], [8.886, 5.684, 6.937], [5.426, 8.868, 11.313], [4.13, 7.853, 11.472], [6.524, 8.705, 12.462], [1.88, 10.378, 6.386], [0.268, 6.082, 10.54], [9.838, 3.737, 11.038], [1.474, 5.467, 9.623], [4.791, 5.529, 7.604], [3.253, 6.502, 11.804], [2.958, 2.367, 15.465], [1.972, 9.331, 7.62], [1.638, 6.504, 6.665], [7.895, 2.425, 10.054], [10.083, 1.959, 15.551], [6.664, 3.238, 10.833], [9.27, 1.555, 6.336], [6.573, 7.714, 5.594], [9.886, 7.89, 12.483], [0.367, 1.914, 6.059], [4.869, 4.063, 5.409], [5.657, 2.128, 11.381], [4.868, 2.918, 7.742], [9.285, 6.987, 6.054], [3.149, 9.836, 8.612], [7.433, 4.105, 12.006], [9.59, 3.572, 8.381], [6.321, 9.27, 5.121], [4.248, 1.353, 11.573], [9.541, 9.507, 7.963], [0.248, 1.728, 9.905], [3.066, 2.214, 5.821], [2.837, 6.116, 10.25], [0.346, 6.641, 5.663], [4.84, 4.504, 18.844], [8.284, 4.458, 18.836], [10.002, 3.296, 19.103], [3.061, 0.855, 21.447], [6.517, 0.607, 19.282], [8.31, 9.947, 20.968], [4.806, 9.853, 18.914], [6.559, 7.542, 22.982], [10.028, 1.828, 17.653], [1.332, 0.573, 17.349], [1.243, 5.741, 17.319], [6.583, 1.884, 17.537], [10.06, 6.103, 21.458], [3.056, 4.729, 22.932], [8.314, 3.438, 22.555], [6.574, 1.538, 15.507], [4.812, 8.69, 22.552], [6.359, 8.57, 18.764], [1.312, 7.219, 21.166], [4.809, 1.974, 21.161], [4.811, 7.221, 21.163], [3.058, 9.979, 22.915], [10.124, 8.563, 19.014], [8.33, 9.663, 18.828], [3.084, 3.338, 19.062], [1.272, 3.065, 17.366], [8.33, 0.563, 17.444], [10.101, 0.551, 19.308], [10.059, 7.541, 22.981], [3.06, 6.102, 21.458], [3.074, 0.611, 19.298], [1.262, 4.444, 18.893], [2.837, 10.334, 14.552], [6.689, 5.632, 14.86], [6.56, 6.105, 21.455], [3.038, 1.949, 17.578], [10.064, 2.288, 22.975], [4.74, 0.464, 17.218], [8.31, 8.693, 22.553], [6.174, 8.252, 15.76], [8.315, 4.697, 20.975], [1.314, 1.973, 21.156], [1.306, 9.945, 20.968], [6.549, 3.344, 19.078], [6.563, 9.985, 22.924], [1.273, 8.324, 17.122], [4.816, 9.946, 20.969], [10.065, 4.731, 22.932], [1.336, 9.701, 18.779], [3.06, 2.285, 22.982], [6.556, 5.873, 19.268], [4.802, 5.984, 17.3], [4.806, 4.695, 20.976], [4.81, 3.438, 22.556], [8.302, 5.812, 17.312], [6.561, 4.732, 22.926], [2.87, 6.955, 17.441], [6.679, 7.085, 17.412], [10.021, 7.1, 17.503], [3.03, 5.845, 19.271], [8.309, 7.222, 21.164], [10.062, 0.854, 21.448], [6.56, 2.291, 22.977], [1.311, 8.689, 22.553], [6.56, 0.856, 21.45], [3.063, 7.539, 22.984], [10.06, 9.983, 22.923], [8.312, 1.973, 21.162], [3.079, 6.994, 15.439], [4.832, 3.146, 17.241], [1.313, 3.438, 22.554], [1.311, 4.694, 20.973], [9.978, 7.263, 15.4], [8.151, 2.658, 15.316], [9.706, 5.399, 12.912], [5.403, 10.256, 14.956], [3.248, 8.589, 18.635], [1.154, 3.22, 15.559], [9.918, 0.038, 13.595], [4.626, 5.072, 14.931], [10.051, 5.837, 19.283], [8.276, 3.071, 17.237], [1.283, 8.434, 14.686], [3.909, 1.678, 13.138], [8.36, 8.303, 17.304], [3.84, 8.346, 9.285], [7.932, 7.315, 14.186], [9.479, 9.622, 12.085]]}, "structure_after_r2SCAN": {"cell_angstrom": [10.5, 10.5, 28.0], "elements": "O O Si O O O O O O Si Si O Si Si Si O O O Si O O O Si O O O Si Si O O Si O O O Si O Si O O Si O O O O O Si O Si O Si Si O O Si Si Si O O O O O Si O O O O Si Si O O O O Hf Hf O Hf O O Hf O Hf O O Hf Hf O Hf O Hf O O O O O O Hf O O O O O Hf O Hf O O Hf Hf O O Hf O O O O O O O O O Hf O O O O Hf O O Hf Hf Hf O O Hf O Hf Hf O O O O O Hf O O Li O La O Li O La O O La O O Li La Li", "tags": "1000010001111101010001000001111010010001110111011001110010010001001010101112121211112221212222111111221111212121222121221211221211112222222211221111111111111111", "positions_angstrom": [[5.582, 4.233, 9.998], [2.27, 1.735, 8.206], [4.449, 5.534, 6.008], [8.019, 7.15, 5.016], [8.524, 3.012, 6.24], [1.74, 3.933, 9.679], [5.318, 6.712, 5.268], [0.569, 9.319, 8.456], [6.514, 10.289, 7.506], [1.816, 2.3, 9.628], [0.085, 6.722, 12.007], [5.832, 8.696, 9.65], [10.086, 1.726, 13.922], [2.558, 1.664, 14.117], [6.81, 8.898, 8.324], [9.055, 2.868, 13.253], [5.598, 1.404, 5.643], [8.325, 9.052, 8.956], [6.651, 0.181, 5.908], [6.735, 7.722, 7.214], [9.37, 0.597, 7.66], [2.978, 1.853, 10.667], [8.494, 4.187, 7.353], [1.124, 5.967, 8.131], [9.398, 8.479, 6.707], [2.342, 7.92, 6.985], [1.857, 1.486, 6.618], [9.499, 2.822, 9.806], [4.647, 10.38, 11.462], [1.667, 7.005, 12.477], [8.995, 4.16, 12.289], [7.057, 4.287, 8.053], [3.831, 5.524, 12.707], [2.818, 5.676, 5.914], [5.484, 4.293, 8.398], [1.132, 2.074, 13.417], [4.62, 2.615, 6.141], [8.17, 0.663, 5.471], [8.886, 5.684, 6.937], [5.426, 8.95, 11.28], [4.155, 7.916, 11.504], [6.621, 8.838, 12.33], [1.88, 10.378, 6.386], [0.242, 6.169, 10.497], [9.85, 3.847, 10.988], [1.468, 5.523, 9.631], [4.791, 5.529, 7.604], [3.18, 6.621, 11.792], [2.792, 2.758, 15.287], [1.972, 9.331, 7.62], [1.638, 6.504, 6.665], [7.904, 2.454, 10.08], [9.977, 2.295, 15.425], [6.663, 3.295, 10.818], [9.27, 1.555, 6.336], [6.573, 7.714, 5.594], [9.796, 8.044, 12.374], [0.367, 1.914, 6.059], [4.869, 4.063, 5.409], [5.684, 2.18, 11.419], [4.868, 2.918, 7.742], [9.285, 6.987, 6.054], [3.149, 9.836, 8.612], [7.419, 4.297, 11.87], [9.59, 3.572, 8.381], [6.321, 9.27, 5.121], [4.249, 1.438, 11.559], [9.541, 9.507, 7.963], [0.26, 1.781, 9.924], [3.066, 2.214, 5.821], [2.812, 6.241, 10.224], [0.346, 6.641, 5.663], [4.647, 5.011, 18.708], [8.111, 4.96, 18.674], [9.828, 3.805, 18.948], [2.874, 1.375, 21.3], [6.331, 1.145, 19.137], [8.124, 10.466, 20.821], [4.623, 10.38, 18.785], [6.373, 8.061, 22.834], [9.854, 2.323, 17.512], [1.169, 1.081, 17.24], [1.06, 6.244, 17.204], [6.416, 2.383, 17.379], [9.874, 6.622, 21.311], [2.87, 5.248, 22.785], [8.127, 3.958, 22.408], [6.406, 1.98, 15.361], [4.625, 9.209, 22.405], [6.168, 9.111, 18.646], [1.125, 7.738, 21.019], [4.622, 2.493, 21.014], [4.624, 7.74, 21.016], [2.872, 10.499, 22.768], [9.971, 9.082, 18.888], [8.172, 10.185, 18.704], [2.902, 3.836, 18.914], [1.107, 3.576, 17.188], [8.146, 1.061, 17.301], [9.909, 1.063, 19.162], [9.872, 8.06, 22.834], [2.874, 6.622, 21.311], [2.907, 1.129, 19.154], [1.085, 4.942, 18.743], [2.707, 10.633, 14.595], [6.567, 5.623, 14.552], [6.373, 6.625, 21.308], [2.852, 2.436, 17.437], [9.878, 2.808, 22.828], [4.585, 0.958, 17.068], [8.124, 9.212, 22.406], [6.071, 8.502, 15.56], [8.129, 5.217, 20.828], [1.128, 2.492, 21.009], [1.119, 10.464, 20.821], [6.367, 3.862, 18.892], [6.376, 10.504, 22.777], [1.09, 8.811, 16.97], [4.629, 10.465, 20.822], [9.879, 5.25, 22.786], [1.177, 10.187, 18.628], [2.874, 2.805, 22.834], [6.383, 6.381, 19.151], [4.647, 6.462, 17.178], [4.619, 5.214, 20.829], [4.623, 3.958, 22.41], [8.085, 6.309, 17.132], [6.374, 5.251, 22.779], [2.69, 7.446, 17.276], [6.503, 7.597, 17.362], [9.85, 7.603, 17.382], [2.854, 6.352, 19.125], [8.122, 7.741, 21.017], [9.876, 1.373, 21.301], [6.374, 2.811, 22.83], [1.124, 9.208, 22.406], [6.374, 1.375, 21.303], [2.876, 8.058, 22.837], [9.873, 10.502, 22.776], [8.125, 2.492, 21.015], [2.888, 7.39, 15.306], [4.631, 3.657, 17.068], [1.127, 3.957, 22.407], [1.124, 5.213, 20.826], [9.795, 7.648, 15.304], [7.966, 3.101, 15.128], [9.684, 5.54, 12.851], [5.303, 10.613, 14.885], [3.095, 9.109, 18.442], [1.002, 3.55, 15.366], [9.755, 0.211, 13.595], [4.484, 5.254, 14.916], [9.838, 6.343, 19.132], [8.117, 3.564, 17.062], [1.091, 8.758, 14.482], [3.838, 1.811, 13.091], [8.181, 8.801, 17.234], [3.8, 8.307, 9.292], [7.788, 7.387, 14.103], [9.053, 9.725, 12.156]]}, "run_times": ["melt and quench of 2 cells with the learned potential PET-MAD, 64 runs (160 atoms): 3,018 to 5,734 s each on 4 vCPUs (AMD EPYC, Intel Xeon).", "r²SCAN relaxation, 128 runs (160 atoms): 147 to 932 s each on 16 vCPUs (AMD EPYC, Intel Xeon).", "HSE06 single point, 4 runs (160 atoms): 391 to 880 s each on 16 vCPUs (AMD EPYC, Intel Xeon)."]}